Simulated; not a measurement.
{"step": "H2* + F* → HF* + H*", "face": "RuAl(100)", "about": "Part of a network of reactions for the thermal atomic layer deposition of RuAl on itself. The slab was cut from the crystal at rev-vdW-DF2's lattice (a = 2.993 Å), and is 8.8 Å thick, with its lowest 57% of atoms held and Al outermost. In rev-vdW-DF2 it had the lowest surface energy of 8 endings of 5 low-index faces that aren't polar, each in its smallest cell, at chemical potentials midway between those of the film's equilibria with its two neighbouring solids. In rev-vdW-DF2's tests of this slab with Cl, CO and an adatom, a finer k-mesh than the energies' moved an energy of adsorption by up to 0.02 eV (0.9%), a wider cell (where the site was the same) by 0.02 eV (0.9%), and more held layers by 0.02 eV (1.2%), where the percentages are of those energies' mean size.", "method": "Plane-wave PAW DFT in our DFT code. rev-vdW-DF2 made the structures and vibrations, from starts that learned potentials proposed, and r²SCAN+rVV10, optB88-vdW and RPBE are single points on those structures. optB88-vdW is close kin to rev-vdW-DF2, so their agreement shows little, and RPBE has no dispersion, so it binds large fragments too weakly. A star marks what is adsorbed. Each fragment is alone in its cell on a clean face, where a film that grows is crowded and rough. Energies are electronic, with no zero-point energy unless they say so. The slab is Al48Ru36, with its lowest 48 atoms held, in a cell of 1.07 nm² by 30 Å, with a dipole correction. Its k-mesh is 2×2 shifted for structures and 3×3 for energies, which are extrapolated from a Gaussian smearing of 0.2 eV. Each energy had a search for lower electronic states. rev-vdW-DF2's also tested for a magnet, and the other methods have spin only where it found one. Wavenumbers are with the slab held still, so by the reduced mass the stretch of a bond to one of its atoms is too low, by up to about half where that atom is much the lighter. Reactants and products are each at their lowest found, and apart, from runs that aren't among those timed here. For a metal complex that any cycle doses, a whole silane, H2, O2, O3 and N2O, that is only among the forms in which it lands from the gas. Atoms count as bonded within 1.22 times the sum of their covalent radii plus 0.1 Å, and hollows of different stacking aren't told apart.", "search": "The learned potential PET-MAD began 36 scans and 80 guesses with the bonds half made, and refined the lowest, which it also tried at 24 other places. Another learned potential climbed from 32 copies of the lowest tops. DFT tried 2 of the lowest paths, and a lower one may exist. Moves between sites and conformers are taken to be faster than the step. One calculator jumped between all these structures, which is the likely cause of any warning on its trajectory's energy.", "known_errors": ["Against 15 barriers of small molecules on Ru, Rh, Ir and NiAl, derived from measurements (three are those of functionals that match molecular beams, one of them RPBE), the mean absolute error was 0.41 eV (46% of the mean size) in rev-vdW-DF2, 0.50 (55%) in r²SCAN+rVV10, 0.35 (39%) in optB88-vdW and 0.16 (18%) in RPBE. On average rev-vdW-DF2 put the 7 from the gas 0.56 eV (77%) too low, the 5 splittings on the surface 0.29 eV (31%) too low and the 3 recombinations 0.28 eV (22%) too high. In rev-vdW-DF2, 29 differences between them of over 0.2 eV (0.87 on average) were 58% off, and 86% had the right sign. So rev-vdW-DF2 missed our pass mark (0.2 eV and 25%, with differences under 50% off and 85% right in sign). RPBE met it. Trends between faces are barely tested. No measured case had a halogen, a precursor or a large ligand, or was on Mo or a silicide.", "A random 162 steps were searched again on PET-MAD alone, about three times as hard and from another seed. In rev-vdW-DF2 its top was over 0.1 eV lower (about 14% of a typical barrier) in 24, and that much higher in 11. Only 10 of the lower ones were converged saddles that lead to the products, and those were at most 0.5 eV lower.", "As a test of the program alone, VASP made r²SCAN+rVV10 single points on the same structures for 1099 steps of smaller fragments without spin. Its barriers differed from our DFT code's by a mean 0.004 eV (0.6% of their mean size), and by at most 0.03."], "outcome": "The top is a saddle that was converged on DFT's forces, with a negative curvature along its mode. DFT relaxations from its two sides gave the structures before and after it. Those could stop at 0.05 eV/Å, so either may be a shelf and no true minimum.", "top_above_the_reactants_eV": {"rev-vdW-DF2": 1.42, "r²SCAN+rVV10": 1.47, "optB88-vdW": 1.52, "RPBE": 1.51, "range": "0.10 eV, 7% of their mean size (0.10 eV without RPBE)"}, "reaction_energy_eV": {"rev-vdW-DF2": 1.57, "r²SCAN+rVV10": 1.65, "optB88-vdW": 1.66, "RPBE": 1.55, "range": "0.11 eV, 7% of their mean size (0.09 eV without RPBE)", "signs": "agree"}, "rates": {"about": "By transition-state theory, at kT/h over the highest in free energy of the top and the two sides, with no tunnelling, diffusion or count of equivalent paths. Where two fragments meet, a constant is per site, and is to be multiplied by both coverages. The adsorbate's atoms vibrate harmonically on a rigid slab, with imaginary modes and those under 50 cm⁻¹ raised to that, which understates the entropy of what is loosely bound.", "°C": [200, 300, 400], "forward": {"rev-vdW-DF2_zero_point_change_to_the_top_eV": 0.06, "rev-vdW-DF2_prefactor_over_the_top_at_300_°C_per_s": "1.2e+10", "log10_rate_constant_per_s": {"rev-vdW-DF2": [-6.1, -3.1, -1.2], "r²SCAN+rVV10": [-6.9, -3.8, -1.6], "optB88-vdW": [-7.0, -3.8, -1.9], "RPBE": [-6.4, -3.7, -1.8], "range": [0.9, 0.7, 0.7], "range_without_RPBE": [0.9, 0.7, 0.7]}}, "backward": {"rev-vdW-DF2_zero_point_change_to_the_top_eV": -0.03, "rev-vdW-DF2_prefactor_over_the_top_at_300_°C_per_s": "3.7e+11", "log10_rate_constant_per_s": {"rev-vdW-DF2": [13.0, 13.1, 12.9], "r²SCAN+rVV10": [13.0, 13.1, 13.1], "optB88-vdW": [13.0, 13.1, 12.8], "RPBE": [12.4, 12.2, 12.1], "range": [0.6, 0.9, 1.0], "range_without_RPBE": [0.0, 0.0, 0.3]}}}, "in_rev-vdW-DF2": {"apart": {"H2*": "no bond to the slab", "F*": "F to 1 Al", "HF*": "no bond to the slab", "H*": "H to 1 Al"}, "along_the_path": {"before": {"eV_against_the_top_on_the_structures_mesh": -1.44, "parting_H1–H2_Å": 0.75, "forming_H2–F3_Å": 2.5, "bonded": "F to 1 Al"}, "top": {"eV_against_the_top_on_the_structures_mesh": 0.0, "parting_H1–H2_Å": 1.26, "forming_H2–F3_Å": 1.06, "bonded": "H to 1 Al; F to 1 Al"}, "after": {"eV_against_the_top_on_the_structures_mesh": -0.08, "parting_H1–H2_Å": 1.39, "forming_H2–F3_Å": 0.98, "bonded": "H to 1 Al"}}, "at_the_top": {"bonds_to_the_slab_Å": {"H1–Al(s)": [1.74], "F3–Al(s)": [2.28]}, "own_bonds_Å": {"H2–F3": 1.06}, "bader_charge_e": -0.92, "bader_charges_e": {"H1": -0.7, "H2": 0.58, "F3": -0.81}, "work_function_eV": {"clean": 3.36, "with_it": 3.77}, "largest_move_of_a_slab_atom_Å": 0.25, "wavenumbers_cm-1": "102i 86 144 511 673 889 1062 1299 1862", "structure_Å": "H1 0.00 0.00 1.87; H2 -0.24 1.24 1.97; F3 -0.44 2.27 2.09; Al(s) 0.12 -0.56 0.22; Al(s) -0.66 3.36 0.10"}}, "notes": ["In rev-vdW-DF2, r²SCAN+rVV10, optB88-vdW, RPBE the top lies below the reactants or the products, so the barrier is only the rise to the higher of those."], "notes_on_the_results": {"doubts": ["The minimum just after the top lies 0.22 eV below the products apart, so the way back from there is that much higher."]}, "run_times": ["a search for a fragment's poses with the learned potential PET-MAD (86 atoms): 145 s on 16 vCPUs (AMD EPYC).", "a search for a step's saddles with the learned potential PET-MAD (87 atoms): 2,855 s on 16 vCPUs (AMD EPYC).", "rev-vdW-DF2 search for a saddle and its ends in our DFT code, with the learned potential PET-MAD choosing the steps, 2 runs (87 atoms): 376 to 736 s each on 16 vCPUs (AMD EPYC).", "rev-vdW-DF2 relaxation of a slab in our DFT code (84 atoms): 28 s on 16 vCPUs (AMD EPYC).", "rev-vdW-DF2 single point on a slab in our DFT code, with a search for lower electronic states, 3 runs (84 to 87 atoms): 17 to 832 s each on 16 vCPUs (AMD EPYC, Intel Xeon).", "r²SCAN+rVV10 single point on a slab in our DFT code, with a search for lower electronic states, 2 runs (84 to 87 atoms): 123 to 235 s each on 16 vCPUs (AMD EPYC).", "optB88-vdW single point on a slab in our DFT code, with a search for lower electronic states, 2 runs (84 to 87 atoms): 43 to 52 s each on 16 vCPUs (AMD EPYC).", "RPBE single point on a slab in our DFT code, with a search for lower electronic states, 2 runs (84 to 87 atoms): 26 to 84 s each on 16 vCPUs (AMD EPYC).", "searches for saddles and their ends with a learned potential, and not DFT (87 atoms): 10 s on one shared H100.", "rev-vdW-DF2 force constants of an adsorbate by finite differences in our DFT code (87 atoms): 245 s on 16 vCPUs (AMD EPYC)."]}